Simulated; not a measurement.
{"formula": "Tl2MnSiS4", "space_group": "C2/c", "property": "electric field gradients and quadrupole couplings", "method": {"name": "r²SCAN+rVV10", "program": "dft", "known_error": "In our tests on 74 crystals, none a known magnet or with a U, 83 quadrupole couplings lay typically 10% from the measured ones, but small ones can be far off, and in four salts with nearly degenerate d orbitals Fe's Mössbauer splittings were mostly 1.6 to 3 times too large."}, "notes": ["The gradients are for atoms at rest. Vzz is the tensor's principal value of largest size. A coupling is the size of eQVzz/h, for the isotope's tabulated quadrupole moment Q (Stone, IAEA, INDC(NDS)-0833, 2021). A site's number counts its element's sites in the structure's order.", "Spin–orbit coupling is left out, which can move the gradients at and beside Tl. In our tests it moved some heavy elements' by next to nothing, and Bi's in Bi₂Se₃ by over half.", "We haven't compared a gradient at Tl with measurement, so the known error doesn't cover it.", "The gradients are those of the magnetic state, whose order, uneven filling of the orbitals or slight distortion can give a site a gradient or an asymmetry that the structure's symmetry forbids. Where it makes a site's atoms differ, the largest is given. An NQR line leaves out the hyperfine field of that order, which would split it.", "The remaining notes are on the crystal's structure and ground state.", "Without a U, the gap in r²SCAN+rVV10 of a compound with moments on an open d shell can be several times too narrow.", "With spin–orbit coupling a gap in r²SCAN+rVV10 is usually too narrow, so it needn't be nearer the real one than the gap without.", "r²SCAN+rVV10 can choose the wrong magnetic order, or give one to a crystal that really has none."], "caution": "The crystal's structure or ground state is in some doubt; see the notes after the results.", "values": {"sites": {"Tl": {"Vzz_1e21_V_per_m2": -7.81, "asymmetry": 0.78}, "Mn": {"Vzz_1e21_V_per_m2": -3.49, "asymmetry": 0.09, "Vzz_axis": "along b", "isotope": "55Mn", "quadrupole_coupling_size_MHz": 27.8, "highest_NQR_line_MHz": 8.33}, "Si": {"Vzz_1e21_V_per_m2": -0.33, "asymmetry": 0.07}, "S1": {"Vzz_1e21_V_per_m2": 7.66, "asymmetry": 0.51, "isotope": "33S", "quadrupole_coupling_size_MHz": 12.9, "highest_NQR_line_MHz": 6.71}, "S2": {"Vzz_1e21_V_per_m2": 8.03, "asymmetry": 0.42, "isotope": "33S", "quadrupole_coupling_size_MHz": 13.5, "highest_NQR_line_MHz": 6.93}}}, "structure": {"cell": {"a": 12.747, "b": 5.916, "c": 11.76, "beta": 115.36}, "sites": [["Tl", "8f", 0.197, 0.1141, 0.1064], ["Mn", "4e", 0, 0.4264, 0.25], ["Si", "4e", 0, 0.9259, 0.25], ["S", "8f", 0.029, 0.2867, 0.6198], ["S", "8f", 0.1464, 0.1402, 0.3454]], "relaxed_in": "r²SCAN+rVV10", "starting_structure": "a calculated one from the Alexandria database"}, "ground_state": {"method": "r²SCAN+rVV10", "program": "dft", "energy_above_hull_meV_per_atom": 25, "magnetic_order": "antiferromagnetic"}, "notes_on_the_results": {"notes": ["By Löwdin's projections, Mn's d orbitals hold 5.37 electrons, and dxy + dx²−y² − (dxz + dyz)/2 − dz² is −0.05, with z along the axis of Vzz. These counts move charge from anions to cations, so they compare only between sites with like neighbours, and to about 0.03 electron. A positive imbalance makes Vzz more positive, but uneven p orbitals, which aren't counted, often outweigh it.", "The remaining notes are on the crystal's structure and ground state.", "The crystal's relaxation began in space group Fddd with 16 atoms in the primitive cell, and didn't keep that symmetry.", "Against the structure on which the magnetic orders were first compared, the lowest one's relaxation strains the crystal by up to 6.7% and shifts atoms by up to 1.56 Å.", "The ground state's band edges weren't searched for again with spin–orbit coupling, so its gap with that may be too wide."]}, "run_times": {"this_property": ["r²SCAN+rVV10 single point with electric field gradients (32 atoms, 60 k-points, spin-polarised): 1.7 min on 16 vCPUs (Intel Xeon).", "r²SCAN+rVV10 single point (32 atoms, 60 k-points, spin-polarised): 98 s on 16 vCPUs (Intel Xeon).", "Together these used 53 vCPU-minutes."]}}